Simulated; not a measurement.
{"formula": "RuTeSe", "space_group": "Fdd2", "property": "effective masses", "method": {"name": "r²SCAN without spin–orbit coupling or phonons, as the bare bands' conductivity masses, averaged over each edge's carriers at 300 K", "program": "The DFT code and BoltzTraP2 26.3.1", "known_error": "We have no test on the edges of a gap that may lie between d levels, whose masses depend strongly on the functional."}, "notes": ["A carrier's mass is the harmonic mean over directions.", "The distance to the next band is the least at one k-point, among the states within 0.1 eV of the edge.", "Spin–orbit coupling on its heavy atoms can change the masses markedly.", "Coordinates of k are in the reciprocal axes of the conventional cell."], "caution": "Some of these results are doubtful; see the notes after them.", "structure": {"cell": {"a": 10.287, "b": 12.464, "c": 7.81}, "sites": [["Ru", "16b", 0.0048, 0.2425, 0], ["Te", "16b", 0.1071, 0.0702, 0.5005], ["Se", "16b", 0.1095, 0.0616, 0.999]], "relaxed_in": "r²SCAN", "starting_structure": "a calculated one from the Alexandria database"}, "values": {"electron_mass_mₑ": 1.1, "electron_masses_by_direction_mₑ": {"along b": 0.96, "along c": 1.1, "along a": 1.2}, "electron_density_of_states_mass_mₑ": 3.2, "effective_density_of_conduction_states_at_300_K_per_cm3": 1.4e+20, "conduction_bottom_at": "near k = (0.96, 0, 0)", "distance_to_the_next_conduction_band_eV": 0.0, "hole_mass_mₑ": 0.62, "hole_masses_by_direction_mₑ": {"along a": 0.38, "along c": 0.82, "along b": 1.0}, "hole_density_of_states_mass_mₑ": 1.0, "effective_density_of_valence_states_at_300_K_per_cm3": 2.6e+19, "valence_top_at": "near k = (0.77, 0, 0)", "distance_to_the_next_valence_band_eV": 0.28}, "ground_state": {"method": "r²SCAN", "program": "dft", "energy_above_hull_meV_per_atom": 72, "magnetic_order": "none"}, "notes_on_the_results": {"notes": ["The conduction band comes within 0.02 eV of its bottom at a point near k = (0, 0.52, 0) too.", "The gap of these bands, 0.58 eV, is well under HSE06's with spin–orbit coupling, 0.96, but HSE06 can overstate the gaps of such compounds, so either may be the nearer.", "The remaining notes are on the crystal's structure and ground state.", "Another structure of this formula, one from the Materials Project in space group P2_13, lies 56 meV per atom below the crystal.", "Without spin–orbit coupling, a narrow gap in r²SCAN of a compound of Sb, Te, Hg or Tl can be too wide as well as too narrow."]}, "run_times": {"this_property": ["r²SCAN single point with band energies, 2 runs (12 atoms, 105 k-points): 17 s (bands at 1 k-point) and 53 s (bands at 48 k-points) on 4 vCPUs.", "r²SCAN single point with band energies, 5 runs (12 atoms, 105 k-points): from 33 s (bands at 250 k-points) to 48 s (bands at 320 k-points) on 16 vCPUs (AMD EPYC), summing to 3.4 min.", "BoltzTraP2, band interpolation and Boltzmann transport (12 atoms, 5 bands, 777 irreducible k-points): 22 s on 4 vCPUs (AMD EPYC).", "Together these used 60 vCPU-minutes."]}}